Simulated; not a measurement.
{"formula": "SrNdH5", "space_group": "I4_1md", "property": "refractive index and optical absorption", "method": {"name": "r²SCAN by independent particles, moved to HSE06's gap, without excitons, local fields, phonons or spin–orbit coupling", "program": "our DFT code", "known_error": "We have no test with 4f electrons held in the core, and in our tests on 54 other crystals with direct gaps over 1.2 eV, it missed the refractive index measured below the gap by 3% on average."}, "notes": ["The 4f electrons of Nd are held in the core, so every transition from or to them is missing, and the real crystal can absorb light below these onsets.", "The onsets share the error of HSE06's gap. In our tests on six semiconductors with 4f electrons in the core, HSE06's gap was narrower than the measured one, mostly an edge of absorption, by 0.35 eV on average and by up to 0.6.", "The remaining notes are on the crystal's structure and ground state.", "Nd is calculated as trivalent, with its 4f electrons held in the core, so their moment and levels are left out. Its PAW file is pslibrary's, regenerated with an added f projector that was set by agreement with VASP.", "The gap in r²SCAN is typically 20 to 30% too narrow, by our tests."], "caution": "Some of these results are doubtful; see the notes after them.", "structure": {"cell": {"a": 5.671, "c": 10.839}, "sites": [["Sr", "4a", 0, 0, 0], ["Nd", "4a", 0, 0, 0.469], ["H", "4a", 0, 0, 0.245], ["H", "16c", 0.2188, 0.2718, 0.8636]], "relaxed_in": "r²SCAN", "starting_structure": "a calculated one, made by putting other elements into a structure from the Materials Project or the Crystallography Open Database and relaxing it with the learned potential PET-OMat"}, "values": {"refractive_index_at_long_wavelengths": 2.27, "electronic_permittivity": 5.16, "refractive_index_at_589_nm": 2.44, "refractive_index_at_589_nm_by_polarisation": {"across c": 2.45, "along c": 2.42}, "birefringence_at_long_wavelengths": 0.002, "birefringence_at_589_nm": 0.033, "abbe_number": null, "onset_of_direct_absorption_at_1_per_μm_eV": 3.23, "onset_above_band_gap_eV": 1.69, "onset_of_direct_absorption_at_10_per_μm_eV": 3.29, "direct_absorption_at_589_nm_per_μm": 0.0053, "efficiency_of_an_ideal_solar_cell_0.5_μm_thick_by_direct_absorption_percent": 1.5}, "ground_state": {"method": "r²SCAN", "program": "our DFT code", "energy_above_hull_meV_per_atom": 13, "magnetic_order_without_4f_moments": "none"}, "notes_on_the_results": {"notes": ["Every transition is moved up by 0.43 eV, which makes the least direct gap 1.54 eV, as in HSE06. That is also its band gap.", "The transition across r²SCAN's least direct gap, at Γ, is forbidden or nearly so: its Kane energy 2|p|²/m is under 0.01 eV. The first transition at that point whose mean Kane energy is 1 eV or more lies 2.05 eV higher.", "Direct absorption that is under 1 per μm, but can still matter in a thick piece, begins at the least direct gap of 1.54 eV.", "The polarisations' onsets lie close together: their spread, from where one reaches 1 per μm to where all do, is 0.07 eV.", "Up to 9 eV, the mean ε₂, smoothed by 0.1 eV, has a peak of 7.2 at 4.6 eV.", "Light of 589 nm lies above the direct gap, so the index there is the real part of a complex one, which we haven't tested and which can change fast with the wavelength. The mean index rises by 0.1591 from 656 to 486 nm, for an Abbe number of 9.0, which doesn't count, since the crystal absorbs at or near those wavelengths.", "Sunlight (AM1.5G) offers 27.7 mA/cm² above the band gap of 1.54 eV, of which a film 500 nm thick on a mirror, with no reflection at its front, absorbs 1.4. With only the radiative loss of a perfect absorber with that gap, a film's efficiency would be 1.5%."]}, "run_times": {"this_property": ["Our DFT code, HSE06 single point with band energies (14 atoms, 5×5×5 k-mesh, bands at 1 k-point): 23 s on 16 vCPUs (AMD EPYC).", "Our DFT code, r²SCAN single point with independent-particle optics (14 atoms, 5×5×5 k-mesh, 86 bands, k·p interpolation between the k-points): 51 s on 4 vCPUs (Intel Xeon).", "Our DFT code, r²SCAN single point with independent-particle optics (14 atoms, 5×5×5 k-mesh, 1 k-point for the optics, 39 empty bands): 21 s on 4 vCPUs (Intel Xeon).", "Together these used 11 vCPU-minutes."]}}